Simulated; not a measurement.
{"formula": "Rb3CaMn2Cl9", "space_group": "P-3m1", "property": "magnetic ground state among collinear orders", "method": {"name": "r²SCAN+U+rVV10 (U = 1.7 eV on Mn)", "program": "dft", "known_error": "On oxides and halides with a U in our tests, it told rightly whether a magnet has a net moment or is an antiferromagnet in 158 of 184, missed measured ordered moments by 0.3 μB on average, and gave an order to 10 of 11 that really have none. Its competing phases and elements may have used any of our builds. Put on one zero, their energies agreed within 0.13 meV per atom in nine of ten, but about one magnetic run in fifty ended in another state."}, "notes": ["The moments are spins alone, and a site's is that within a sphere whose radius is about 0.4 of its atom's shortest bond.", "In our tests on five chlorides and bromides, the gap in r²SCAN with a U was up to 1.5 eV too narrow."], "caution": "Some of these results are doubtful; see the notes after them.", "values": {"magnetic_order": "antiferromagnetic", "kind_of_order_is_decided_in_this_method": true, "net_moment_μB_per_formula_unit": 0.0, "site_moments_μB": {"Mn": [4.46, -4.46]}, "list_of_orders": [{"order": "the ground state's order (spins opposed in all of the Mn–Mn pairs at 5.06 Å and all at 7.35 Å)", "energy_meV_per_magnetic_atom": -19.6}, {"order": "spins opposed in all of the Mn–Mn pairs at 5.06 Å and none at 7.35 Å", "energy_meV_per_magnetic_atom": -19.3}, {"order": "spins opposed in 2/3 of the Mn–Mn pairs at 5.06 Å and 1/3 at 7.35 Å", "energy_meV_per_magnetic_atom": -13.7}, {"order": "spins opposed in 2/3 of the Mn–Mn pairs at 5.06 Å and 2/3 at 7.35 Å", "energy_meV_per_magnetic_atom": -13.6}, {"order": "parallel spins", "energy_meV_per_magnetic_atom": 0}]}, "structure": {"cell": {"a": 7.247, "c": 8.896}, "sites": [["Rb", "1a", 0, 0, 0], ["Rb", "2d", "1/3", "2/3", 0.3282], ["Ca", "1b", 0, 0, 0.5], ["Mn", "2d", "1/3", "2/3", 0.8398], ["Cl", "3e", 0.5, 0, 0], ["Cl", "6i", 0.1717, 0.8283, 0.6749]], "relaxed_in": "r²SCAN+U+rVV10 (U = 1.7 eV on Mn)", "starting_structure": "a calculated one from the Alexandria database"}, "ground_state": {"method": "r²SCAN+U+rVV10", "program": "dft", "energy_above_hull_meV_per_atom": 7}, "notes_on_the_results": {"notes": ["By their coarse meshes of k-points, the list's energies can be several meV off.", "Spins are opposed in all of the Mn–Mn pairs at 5.06 Å and in none at 7.25 Å. The spins form alternating (001) layers, 2.9 to 6.0 Å apart. The pairs that Cl bridges at over 140° are Mn–Cl–Mn at 5.06 Å (180°), all opposed.", "This is the lowest state found from eight collinear starts. The list's distances and energies, per Mn, are from rougher runs with fewer k-points, on the structure relaxed from parallel spins. With the full k-points, and relaxed only where that promised a gain, this state lies 19.6 meV per Mn below parallel spins. Relaxing this order promised next to no gain, so its structure is the one to which the parallel start relaxed. The list leaves out further states, from −7.3 up."]}}